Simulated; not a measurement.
{"formula": "Zr5Al2Sb", "space_group": "I4/mcm", "property": "electric field gradients and quadrupole couplings", "method": {"name": "r²SCAN", "program": "dft", "known_error": "In our tests on 74 crystals, 83 quadrupole couplings of various elements lay typically 10% from the measured ones, and within 25% four times in five, though small ones can be far off."}, "notes": ["The gradients are for atoms at rest. Vzz is the tensor's principal value of largest size. A coupling is the size of eQVzz/h, for the isotope's tabulated quadrupole moment Q (Stone, IAEA, INDC(NDS)-0833, 2021). A site's number counts its element's sites in the structure's order.", "Spin–orbit coupling is left out, which can move the gradients at and beside Sb. In our tests it moved some heavy elements' by next to nothing, and Bi's in Bi₂Se₃ by over half."], "caution": "Some of these results are doubtful; see the notes after them.", "structure": {"cell": {"a": 7.342, "c": 12.586}, "sites": [["Zr", "4c", 0, 0, 0], ["Zr", "16l", 0.1604, 0.6604, 0.1514], ["Al", "8h", 0.3684, 0.8684, 0], ["Sb", "4a", 0, 0, 0.25]], "relaxed_in": "r²SCAN", "starting_structure": "a calculated one from the Alexandria database"}, "values": {"sites": {"Zr1": {"Vzz_1e21_V_per_m2": 15.9, "asymmetry": 0.0, "isotope": "91Zr", "quadrupole_coupling_size_MHz": 67.5, "highest_NQR_line_MHz": 20.3}, "Zr2": {"Vzz_1e21_V_per_m2": 2.9, "asymmetry": 0.96, "isotope": "91Zr", "quadrupole_coupling_size_MHz": 12.4, "highest_NQR_line_MHz": 3.29}, "Al": {"Vzz_1e21_V_per_m2": -1.29, "asymmetry": 0.55, "isotope": "27Al", "quadrupole_coupling_size_MHz": 4.58, "highest_NQR_line_MHz": 1.3}, "Sb": {"Vzz_1e21_V_per_m2": 2.12, "asymmetry": 0.0, "Vzz_axis": "along c (towards a neighbouring Zr)", "isotope": "121Sb", "quadrupole_coupling_size_MHz": 27.9, "highest_NQR_line_MHz": 8.36}}}, "ground_state": {"method": "r²SCAN", "program": "dft", "energy_above_hull_meV_per_atom": 43, "magnetic_order": "none"}, "notes_on_the_results": {"notes": ["By Löwdin's projections, Sb's p orbital along the axis of Vzz holds 1.25 electrons, and the two across it 1.24 each on average. These counts move charge from anions to cations, so they compare only between sites with like neighbours, and to about 0.03 electron. In our tests an imbalance of under 0.2 electron followed the gradient poorly.", "At Zr1, Zr2 and Al, a coarser mesh of k-points may change the gradient by up to a quarter, or by 0.04 × 10²¹ V/m² where it is small.", "Where the asymmetry is near 1, Vzz's sign and axis say little."]}, "run_times": {"this_property": ["r²SCAN single point with electric field gradients (16 atoms, 600 k-points): 9 s on 16 vCPUs (AMD EPYC).", "r²SCAN single point with electric field gradients (16 atoms, 245 k-points): 19 s on 4 vCPUs (AMD EPYC).", "r²SCAN single point (16 atoms, 245 k-points): 28 s on 4 vCPUs (AMD EPYC).", "Together these used 5.5 vCPU-minutes."]}}